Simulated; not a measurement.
{"formula": "K2(H3PO4)(SeO4)", "space_group": "Pc", "property": "band gap", "method": {"name": "HSE06, without phonons or spin–orbit coupling, but for the values that name the coupling", "program": "dft"}, "notes": ["Coordinates of k are in the reciprocal axes of the conventional cell."], "values": {"band_gap_eV": 6.41, "gap_type": "indirect", "valence_top_at": "zone-boundary point k = (0.5, 0, 0)", "conduction_bottom_at": "Γ", "least_direct_gap_eV": 6.51, "least_direct_gap_at": "Γ", "band_gap_with_spin_orbit_eV": 6.41}, "structure": {"cell": {"a": 7.17, "b": 7.513, "c": 9.442, "beta": 128.23}, "sites": [["K", "2a", 0, 0.0462, 0], ["K", "2a", 0.2054, 0.4441, 0.4131], ["H", "2a", 0.4757, 0.2536, 0.8098], ["H", "2a", 0.5701, 0.2368, 0.1742], ["H", "2a", 0.7108, 0.1789, 0.6029], ["P", "2a", 0.4493, 0.0386, 0.9581], ["Se", "2a", 0.7426, 0.4554, 0.4493], ["O", "2a", 0.2517, 0.0908, 0.377], ["O", "2a", 0.4214, 0.2006, 0.0481], ["O", "2a", 0.4572, 0.1189, 0.8078], ["O", "2a", 0.4788, 0.456, 0.7952], ["O", "2a", 0.7008, 0.0415, 0.6066], ["O", "2a", 0.7439, 0.3733, 0.613], ["O", "2a", 0.7879, 0.2885, 0.359], ["O", "2a", 0.9542, 0.3981, 0.0343]], "relaxed_in": "r²SCAN", "starting_structure": "a calculated one from the Materials Project"}, "ground_state": {"method": "r²SCAN", "program": "dft", "energy_above_hull_meV_per_atom": 0, "band_gap_eV": 5.1, "magnetic_order": "none"}, "notes_on_the_results": {"notes": ["Spin–orbit coupling doesn't change the gap in r²SCAN on this structure, and so is taken not to change HSE06's."], "on_the_method": {"known_error": "In our tests on 19 crystals other than halides to which it gave over 6 eV, HSE06 missed the measured gap, mostly an edge of absorption, by 0.65 eV on average, and was usually too narrow."}}, "run_times": {"this_property": ["HSE06 single point with band energies (30 atoms, 16 k-points, bands at 4 k-points): 58 s on 16 vCPUs (Intel Xeon).", "r²SCAN+SOC single point with band energies (30 atoms, 24 k-points, with a search for the band edges over many further k-points): 79 s on 16 vCPUs (AMD EPYC).", "Together these used 37 vCPU-minutes.", "Of these, the runs added for a study of the band edges with spin–orbit coupling (methods run: r²SCAN+SOC) used 21 vCPU-minutes.", "A calculation may also rest on runs that weren't added for it."]}}